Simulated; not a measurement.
{"formula": "Y2WO6", "space_group": "P2_12_12_1", "property": "point defect", "of": {"defect": "interstitial H"}, "method": {"name": "DD-RSH-CAM supercell at one k-point, with the atoms held where r²SCAN left them after a search in PBEsol, and corrected for its size", "program": "VASP 6.6.1, with our DFT code for the band gap and the permittivities, and pydefect 0.10.1 for the correction"}, "notes": ["Charges from +1 to −1 were calculated, in a supercell of 72 atoms whose images lie 10.4 Å apart. There, at one mean-value k-point, away from Γ, VASP relaxed eleven defect structures with PBEsol, and then, with r²SCAN, the best at each charge that the defect held. A relaxation stops, often at its first step in the second functional, once it is predicted to gain under 4 meV more in the first or 8 meV in the second, and that gain is counted. One that runs out of steps may have up to 50 meV left. The size correction (after Kumagai and Oba) uses a static permittivity of 16.9 to 19.6 by axis.", "Only its likeliest places were calculated, so a lower one may have been missed. Only the nearest neighbours are listed, so longer bonds may be left out.", "The remaining notes are on the crystal's structure and ground state.", "A real form can lie above another if it is made at high pressure or temperature. DFT can also misrank two forms, as r²SCAN puts rutile above anatase, and hcp Co above bcc.", "In a wide-gap oxide of Ti, V, Nb, Ta, Mo or W, the gap in r²SCAN is typically 0 to 15% below the measured edge of absorption, by our tests."], "caution": "Some of these results are doubtful; see the notes after them.", "values": {"host_band_gap_eV": 6.24, "stable_charges": [1, 0, -1], "transition_levels": [{"charges": "+1/0", "above_valence_band_eV": 4.52, "below_conduction_band_eV": 1.72}, {"charges": "0/-1", "above_valence_band_eV": 5.94, "below_conduction_band_eV": 0.3}]}, "structure": {"cell": {"a": 5.22, "b": 9.049, "c": 9.905}, "sites": [["Y", "4a", 0.0196, 0.103, 0.4656], ["Y", "4a", 0.0369, 0.2195, 0.8719], ["W", "4a", 0.0392, 0.495, 0.3471], ["O", "4a", 0.0827, 0.8439, 0.0307], ["O", "4a", 0.1749, 0.9528, 0.2965], ["O", "4a", 0.1831, 0.6374, 0.8194], ["O", "4a", 0.1932, 0.6392, 0.2365], ["O", "4a", 0.2307, 0.1129, 0.0679], ["O", "4a", 0.2525, 0.4102, 0.9936]], "relaxed_in": "r²SCAN", "starting_structure": "a measured one from the Crystallography Open Database"}, "ground_state": {"method": "r²SCAN", "program": "our DFT code", "energy_above_hull_meV_per_atom": 16, "magnetic_order": "none"}, "notes_on_the_results": {"notes": ["VASP then ran DD-RSH-CAM on three of the defect's structures and on the perfect cell, with the atoms held. Those are the states that were stable in r²SCAN or might become so, and the hybrid hasn't tested any other charge. The valence-band top is the perfect cell's highest level, moved by r²SCAN's step from its k-point to the true top, and the gap of 6.2 eV is DD-RSH-CAM's by our DFT code. These values leave out spin–orbit coupling, which narrows the ground state's gap by 0.08 eV. DD-RSH-CAM's share of exact exchange falls from 100% at short range to 23% at long range, which is the inverse of the crystal's electronic permittivity, and is half way between at 0.3 Å. Where a band edge is made of d levels whose shell isn't full, DD-RSH-CAM's gap can be far too wide: by 1 to 3 eV in the monoxides from MnO to NiO (Liu et al., 2020, J. Phys.: Condens. Matter 32, 015502). In our tests it is 0.7 eV too wide in TiO₂, whose shell is empty, and in LiCoO₂, whose cobalt has no moment, it is 6.5 eV where HSE06 gives 4.2.", "As the Fermi level rises through the gap, the defect's charge goes from +1 to 0, then −1. (+1/0) lies 4.52 eV above the valence-band top and 1.72 eV below the conduction-band bottom. (0/−1) lies 5.94 eV above the valence-band top and 0.30 eV below the conduction-band bottom.", "Counting from the valence-band top, the study from r²SCAN's energies, in HSE06's gap of 5.0 eV, has (+1/0) at 4.10 eV; (0/−1) at 4.40 eV. That puts (+1/0) 0.89 eV and (0/−1) 0.58 eV below HSE06's conduction-band bottom.", "At a charge of +1, it has 1 O at 0.98 Å. At a charge of 0, with one unpaired electron and 82% of the atoms' spin on one W, it has 1 O at 0.98 Å. At a charge of −1, it has 1 W at 1.70 Å, and one O atom has moved 0.7 Å away from it.", "At a charge of −1, DD-RSH-CAM leaves a force of 0.9 eV/Å, net of any in the perfect cell, on an atom, so that state might gain up to some tenths of an eV by relaxing.", "In the study in r²SCAN, the last electron at a charge of −1 is bound hardly more deeply, if at all, than one that traps itself in the perfect crystal, which gains 0.71 eV with its self-interaction avoided. So it may belong or pass to the host, and that charge may not be stable.", "The remaining notes are on the crystal's structure and ground state.", "The crystal lies 16 meV per atom above another structure of this formula, one from the Materials Project in space group P2/c."], "on_the_method": {"known_error": "This sort of defect wasn't checked systematically, but donors' levels deeper than 0.1 eV were 0.4 eV from measured ones on average, and anion vacancies' 0.2 eV."}}, "run_times": {"this_property": ["Our DFT code, r²SCAN DFPT permittivity and Born charges with their ground state (36 atoms, 24 k-points, further k-points of its own for the field's response): 25 s on 16 vCPUs (AMD EPYC).", "Our DFT code, RPA@r²SCAN dielectric matrix at one q-point with its ground state (36 atoms, 2 k-points, 1,952 empty bands, 150 eV screening cutoff): 1.9 min on 16 vCPUs (AMD EPYC).", "Our DFT code, DD-RSH-CAM single point (36 atoms, 12 k-points): 1.9 min on 16 vCPUs (AMD EPYC).", "Our DFT code, DD-RSH-CAM's screened stand-in single point with band energies (36 atoms, 12 k-points, bands at 3 k-points): 4.7 min on 16 vCPUs (AMD EPYC).", "Our DFT code, r²SCAN single point (36 atoms, 24 k-points): 27 s on 4 vCPUs (AMD EPYC).", "Our DFT code, HSE06 single point with band energies (36 atoms, 12 k-points, bands at 3 k-points): 3.7 min on 16 vCPUs (AMD EPYC).", "Our DFT code, r²SCAN single point with band energies (36 atoms, 54 k-points, bands at 4 k-points): 15 s on 16 vCPUs (AMD EPYC).", "Our DFT code, r²SCAN DFPT Γ-point phonons, permittivity and Born charges with their ground state (36 atoms, 24 k-points, further k-points of its own for the field's response): 2.8 min on 16 vCPUs (AMD EPYC).", "pydefect, finite-size charge corrections, 13 runs: 2 s each on 4 vCPUs (AMD EPYC), summing to 26 s.", "Its runs, timed or not, include those on the perfect crystal, and the semilocal search for the defect's structures."]}}